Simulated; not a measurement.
{"formula": "Y5Au", "space_group": "C2/m", "property": "a calculation that gave no result", "of": {"calculation": "a calculation of field gradients", "settings": {"element": "Au", "spin_orbit": false}}, "method": {"name": "a calculation of field gradients, for the crystal as relaxed in r²SCAN", "program": "dft"}, "notes": ["The remaining notes are on the crystal's structure and ground state.", "r²SCAN can give a metal moments that are too large, or that the real one lacks, and can choose the wrong order."], "caution": "The crystal's structure or ground state is in some doubt; see the notes after the results.", "structure": {"cell": {"a": 12.313, "b": 3.687, "c": 8.662, "beta": 113.15}, "sites": [["Y", "2a", 0, 0, 0], ["Y", "4i", 0.3286, 0, 0.2038], ["Y", "4i", 0.3642, 0, 0.6318], ["Au", "2c", 0, 0, 0.5]], "relaxed_in": "r²SCAN", "starting_structure": "a calculated one from the Alexandria database"}, "ground_state": {"method": "r²SCAN", "program": "dft", "energy_above_hull_meV_per_atom": 96, "magnetic_order": "ferromagnetic", "kind_of_order_is_decided_in_this_method": false}, "notes_on_the_results": {"notes": ["The electrons settled in another state when they were calculated again.", "The remaining notes are on the crystal's structure and ground state.", "The magnetic order is undecided, since a rougher run with opposed spins, which are slight within the atomic spheres, ended near or below parallel spins and wasn't followed up."]}, "run_times": {"this_calculation": ["r²SCAN single point with electric field gradients, 3 runs (6 atoms, spin-polarised, 800 eV cutoff): from 2.7 min (1,152 k-points) to 13 min (2,304 k-points) on 16 vCPUs, summing to 24 min."]}}